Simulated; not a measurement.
{"formula": "Li3BS3", "space_group": "Pnma", "property": "point defect", "of": {"defect": "S vacancy", "site": ["S", "4c", 0.2976, 0.25, 0.1584]}, "method": {"name": "r²SCAN supercell at one k-point, searched from several starting structures in PBEsol, corrected for its size, and set against HSE06's band edges", "program": "VASP 6.6.1, with our DFT code for the band edges and the permittivity, and pydefect 0.10.1 for the correction", "known_error": "Seven anion vacancies' levels were 0.6 eV from measured ones on average; formation energies were 0.5 eV off for Schottky and Frenkel pairs, nearly all in halides, and a like calculation of neutral oxygen vacancies was 0.8 eV off."}, "notes": ["Charges from +2 to −2 were calculated, in a supercell of 56 atoms whose images lie 10.2 Å apart. There, at one mean-value k-point, away from Γ, VASP relaxed 13 defect structures with PBEsol, and then, with r²SCAN, the best at each charge that the defect held. A relaxation stops, often at its first step in the second functional, once it is predicted to gain under 4 meV more in the first or 8 meV in the second, and that gain is counted. One that runs out of steps may have up to 50 meV left. The size correction (after Kumagai and Oba) uses a static permittivity of 5.4 to 7.3 by axis.", "The remaining notes are on the crystal's structure and ground state.", "The gap in r²SCAN is typically 20 to 30% too narrow, by our tests."], "caution": "Some of these results are doubtful; see the notes after them.", "structure": {"cell": {"a": 8.117, "b": 10.099, "c": 6.164}, "sites": [["Li", "4c", 0.0045, 0.25, 0.0479], ["Li", "8d", 0.17, 0.5095, 0.6039], ["B", "4c", 0.3809, 0.25, 0.8824], ["S", "4c", 0.2976, 0.25, 0.1584], ["S", "8d", 0.078, 0.5939, 0.2417]], "relaxed_in": "r²SCAN", "starting_structure": "a measured one from the Crystallography Open Database"}, "values": {"host_band_gap_eV": 4.13, "stable_charges": [2, 1, 0], "transition_levels": [{"charges": "+2/+1", "above_valence_band_eV": 1.72, "below_conduction_band_eV": 2.42}, {"charges": "+1/0", "above_valence_band_eV": 1.88, "below_conduction_band_eV": 2.26}], "formation_energy_with_fermi_level_at_valence_band_top_eV": {"+2": -0.47, "+1": 1.25, "0": 3.12, "-1": 7.27}, "formation_energy_with_fermi_level_in_mid_gap_eV": 3.12, "growth_for_these_energies": {"favours_the_defect": "most", "chemical_potentials_from_elements_at_0_K_eV": {"S": -0.79}, "in_equilibrium_with": ["solid Li₂S from the Materials Project", "solid Li₄B₉S₉ (structure by analogy)"]}, "opposite_growth": {"chemical_potentials_from_elements_at_0_K_eV": {"S": 0.0}, "in_equilibrium_with": ["elemental S"], "adds_to_formation_energy_eV": 0.79}, "unpaired_electrons": {"+2": 0, "+1": 1, "0": 0}, "capture_of_a_carrier": {"charge_before": 1, "captures": "electron", "zero_phonon_line_eV": 2.26, "relaxation_energy_eV": 1.61, "mean_phonon_energy_meV": null, "huang_rhys_factor": null, "classical_barrier_to_nonradiative_capture_eV": null, "emission_peak_if_radiative_eV": null, "emission_width_at_300_K_eV": null}}, "ground_state": {"method": "r²SCAN", "program": "our DFT code", "energy_above_hull_meV_per_atom": 0, "magnetic_order": "none"}, "notes_on_the_results": {"notes": ["Aligned by the mean electrostatic potential, HSE06's valence-band top lies 0.46 eV below r²SCAN's, and its conduction-band bottom 0.18 eV above r²SCAN's, whose gap is 3.49 eV with the supercell's settings. Unless it is said below, a deep level stays put while those edges move, so its depth changes by that edge's shift.", "No negative state was found to be stable in the gap (though the crossing (0/−1) lies only 0.01 eV inside the conduction band).", "At a charge of +2, one Li atom nearby moves 1.1 Å away from the site, and then has 4 S at 2.38 to 2.88 Å, while one other Li atom moves 1.1 Å away from the site. At a charge of +1, with one unpaired electron and 66% of the atoms' spin on one B, its nearest B (at first 1.83 Å away) moves about 0.15 Å outwards. At a charge of 0, one B atom nearby moves 1.7 Å away from the site, and then has 1 B at 1.77 Å, 2 S at 1.83 to 1.87 Å and 1 Li at 2.57 Å, while one other B atom moves 0.9 Å towards the site.", "At a charge of −2 it or the atoms near it can rearrange, but the best such structure that was found misses being stable by 0.44 eV where it comes nearest: one B atom nearby moves 1.8 Å away from the site, and then has 1 B at 1.76 Å, 2 S at 1.83 to 1.87 Å and 1 Li at 2.57 Å.", "At a charge of +1 the defect can capture an electron from the conduction-band bottom, which frees 2.26 eV. The atoms then rearrange, by 9.3 amu^½ Å in mass-weighted distance, and give 1.61 eV to phonons, so the emission peaks at 0.64 eV. Of that relaxation, 0.25 eV is the correction for the cell's size, mostly for the ions' polarisation beyond it. The motion and its forces are only those within the cell. An atom moves by 1.5 Å or more, so that distance is too long if a like site lies nearer. By the forces that set off that motion, the phonons' mean energy is 36 meV, and so the Huang–Rhys factor is 45. That makes the band 0.56 eV wide at half its height in the cold, and 0.73 eV at 300 K. The two states' parabolas cross 0.06 eV up, which is the classical barrier to capture without light. Any error in HSE06's gap passes into these energies. One pair of parabolas doesn't describe so long a move, so the phonons' energy, the Huang–Rhys factor and the barrier can't be trusted. By these energies so much of what the capture frees goes to phonons that it would hardly give light, so its peak and width are only for information. The electron is taken from its band's edge, though by this method it first traps itself in this crystal, by 0.31 eV, which would lower the zero-phonon line by as much. In our tests in GaN, this method's emission peaks were 0.15 to 0.9 eV too low.", "At a charge of +2 and +1 at least one starting structure didn't settle, or rearranged the whole cell, and is left out. It didn't settle on every site, so a lower one may have been missed.", "These numbers aren't settled, and are only for information. With the Fermi level at the valence-band top, the formation energy came out at 11.83 eV at a charge of −2.", "With the Fermi level less than 0.24 eV above the valence-band top its energy is below zero, so it would form until it had pushed the Fermi level back.", "At a charge of −1, where it isn't stable, the last carriers may be the band's own, which only so small a cell holds near the defect. The charge +1 is stable by only 0.08 eV, which is within this method's error, so it may not be stable at all. Only the nearest neighbours are listed, so longer bonds may be left out. HSE06 often makes so wide a gap too narrow, by a few tenths of an eV or, in the widest, by over 2 eV, so levels may lie further from one edge or both than is given, and one just inside the true gap may be missed. The edges' error also passes into the formation energies of charged states, and of those with a shallow or localised carrier.", "The remaining notes are on the crystal's structure and ground state.", "Only estimates put some other structures of this formula higher, so one may still be lower. They rest partly on a stored DFT result in ABINIT's r²SCAN, shifted by a fit to the scale of our DFT code's r²SCAN, and partly on a structure that a learned potential relaxed, and DFT didn't."]}, "run_times": {"this_property": ["Our DFT code, r²SCAN single point (28 atoms, 24 k-points): 9 s on 4 vCPUs (AMD EPYC).", "Our DFT code, HSE06 single point with band energies (28 atoms, 12 k-points, bands at 4 k-points): 93 s on 16 vCPUs (AMD EPYC).", "Our DFT code, r²SCAN single point with band energies (28 atoms, 54 k-points, bands at 4 k-points): 5 s on 16 vCPUs (AMD EPYC).", "Our DFT code, r²SCAN DFPT Γ-point phonons, permittivity and Born charges with their ground state (28 atoms, 24 k-points, further k-points of its own for the field's response): 48 s on 16 vCPUs (AMD EPYC).", "pydefect, finite-size charge corrections, 16 runs: 2 to 8 s each on 4 vCPUs, summing to 55 s.", "Its runs, timed or not, include those on the perfect crystal, and any on an element, but not those behind its hull of competing phases."]}}